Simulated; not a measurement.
{"formula": "UCoB4", "space_group": "Pbam", "property": "plasma frequency and Fermi velocity", "method": {"name": "r²SCAN", "program": "The DFT code and BoltzTraP2 26.3.1", "known_error": "In our tests on 28 metals, its plasma frequencies missed the measured ones by 13% in the median and were mostly too high, most of all in the magnets Fe and FeSn, at 1.7 and 2.6 times the measured."}, "notes": ["BoltzTraP2 interpolated the bands from 414 irreducible k-points. The sums over the Fermi surface are at 300 K, without spin–orbit coupling. The plasma frequency is Drude's, unscreened. All electrons are taken to have one mean free path λ, which isn't calculated. Correlations that make electrons heavier are left out.", "In reality an actinide's 5f bands are much changed by spin–orbit coupling and by correlation, which are left out, so these figures are only a rough guide wherever those bands reach the Fermi level.", "These are the figures of the magnetic order that is given, and can change much with that order.", "The remaining notes are on the crystal's structure and ground state.", "A partly filled 5f shell has several states in r²SCAN, and a calculation can end in one that is up to 0.1 eV per atom above the lowest, with another gap and another ranking of the magnetic orders. In our tests, r²SCAN's volumes for metals with moments on uranium ran from 4% too small to 7% too large.", "DFT can miss strong correlation in the 5f bands of uranium, so the real states at the Fermi level may be quite different.", "r²SCAN can give a metal moments that are too large, or that the real one lacks, and can choose the wrong order."], "caution": "The crystal's structure or ground state is in some doubt; see the notes after the results.", "values": {"plasma_frequency_eV": 1.27, "rms_fermi_velocity_1e5_m_per_s": 1.31, "resistivity_times_mean_free_path_1e-16_ohm_m2": 42.8, "lowest_plasma_frequency_eV": 0.84, "highest_plasma_frequency_eV": 1.56, "resistivity_times_mean_free_path_along_best_axis_1e-16_ohm_m2": 26.9, "resistivity_times_mean_free_path_along_worst_axis_1e-16_ohm_m2": 100}, "structure": {"cell": {"a": 5.909, "b": 11.428, "c": 3.428}, "sites": [["U", "4g", 0.1283, 0.1501, 0], ["Co", "4g", 0.1323, 0.4112, 0], ["B", "4h", 0.0251, 0.6909, 0.5], ["B", "4h", 0.113, 0.5456, 0.5], ["B", "4h", 0.1351, 0.9661, 0.5], ["B", "4h", 0.2153, 0.8139, 0.5]], "relaxed_in": "r²SCAN", "starting_structure": "a calculated one from the Materials Project"}, "ground_state": {"method": "r²SCAN", "program": "dft", "energy_above_hull_meV_per_atom": 0, "magnetic_order": "antiferromagnetic"}, "notes_on_the_results": {"notes": ["The plasma frequency is 1.56 eV along c, 1.31 along a and 0.84 along b, with a root mean square of 1.27.", "The resistivity times λ is 26.9 × 10⁻¹⁶ Ω m² along c, 43.6 along a and 100 along b, with a harmonic mean of 42.8.", "The remaining notes are on the crystal's structure and ground state.", "The ground state's moments on uranium are the spins alone, without the orbital moments that spin–orbit coupling brings. The real moments on uranium, and their order, may be quite different, and in many such metals they vanish.", "Spin–orbit coupling takes the ground state's density of states at the Fermi level from 0.36 to 0.44 per eV per atom."]}, "run_times": {"this_property": ["r²SCAN single point with band energies, 5 runs (24 atoms, 360 k-points, spin-polarised): from 3.2 min (bands at 66 k-points) to 6.1 min (bands at 320 k-points) on 16 vCPUs, summing to 23 min.", "BoltzTraP2, band interpolation and Boltzmann transport, 3 runs (24 atoms, 20 bands): from 6 s (66 irreducible k-points) to 9 s (414 irreducible k-points) on 4 vCPUs (Intel Xeon), summing to 21 s.", "Together these used 6.2 vCPU-hours."]}}